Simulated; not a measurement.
{"formula": "Hf3Pt3Zn2", "space_group": "P6_3/mcm", "property": "plasma frequency and Fermi velocity", "method": {"name": "r²SCAN", "program": "The DFT code and BoltzTraP2 26.3.1", "known_error": "In our tests on 28 metals, its plasma frequencies missed the measured ones by 13% in the median and were mostly too high, most of all in the magnets Fe and FeSn, at 1.7 and 2.6 times the measured."}, "notes": ["BoltzTraP2 interpolated the bands from 84 irreducible k-points. The sums over the Fermi surface are at 300 K, without spin–orbit coupling. The plasma frequency is Drude's, unscreened. All electrons are taken to have one mean free path λ, which isn't calculated. Correlations that make electrons heavier are left out."], "values": {"plasma_frequency_eV": 3.49, "rms_fermi_velocity_1e5_m_per_s": 3.76, "resistivity_times_mean_free_path_1e-16_ohm_m2": 16.3, "lowest_plasma_frequency_eV": 3.38, "highest_plasma_frequency_eV": 3.71, "resistivity_times_mean_free_path_along_best_axis_1e-16_ohm_m2": 14.1, "resistivity_times_mean_free_path_along_worst_axis_1e-16_ohm_m2": 17.6}, "structure": {"cell": {"a": 7.876, "c": 5.208}, "sites": [["Hf", "6g", 0.2544, 0, 0.25], ["Pt", "6g", 0.6081, 0, 0.25], ["Zn", "4d", "1/3", "2/3", 0]], "relaxed_in": "r²SCAN", "starting_structure": "a calculated one from the Alexandria database"}, "ground_state": {"method": "r²SCAN", "program": "dft", "energy_above_hull_meV_per_atom": 62, "magnetic_order": "none"}, "notes_on_the_results": {"notes": ["The plasma frequency is 3.38 eV in the ab plane and 3.71 along c, with a root mean square of 3.49. On their own k-mesh, these sums have 0.58 states per eV and atom at the Fermi level.", "The resistivity times λ is 17.6 × 10⁻¹⁶ Ω m² in the ab plane and 14.1 along c, with a harmonic mean of 16.3."]}, "run_times": {"this_property": ["r²SCAN single point with band energies, 3 runs (16 atoms, 200 k-points): from 11 s (bands at 35 k-points) to 69 s (bands at 320 k-points) on 16 vCPUs (Intel Xeon), summing to 1.7 min.", "BoltzTraP2, band interpolation and Boltzmann transport, 2 runs (16 atoms, 8 bands): 3 s (35 irreducible k-points) and 4 s (84 irreducible k-points) on 4 vCPUs (Intel Xeon).", "Together these used 27 vCPU-minutes."]}}